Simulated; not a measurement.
{"property": "core-level binding energies and their shifts (XPS)", "surface": "bare NiAl(110)", "species": "Pt(MeCp)Me3 (trimethyl(methylcyclopentadienyl)platinum), adsorbed whole. No atom of it is within bonding distance of the surface, and it has no ordinary hydrogen bond.", "structure_from": "r²SCAN+rVV10 in our DFT code relaxed it, after a search with a learned potential. It's the lowest structure found in which the adsorbate stays whole, and its reactions, which may lead lower, weren't searched for. In that functional it lies at -0.71 eV from the clean slab and the free adsorbate.", "series": ["Core levels after adsorption of Pt(MeCp)Me3 on bare silicides and aluminides, changing the compound"], "slab": "The slab was cut from the bulk crystal, with 4 atomic layers. The lowest 2 are held at the bulk's places. Here its cell has 32 Ni, 32 Al, Pt, 9 C and 16 H in all, on 0.92 nm², which makes 1.08 of the added species per nm².", "definition": "A binding energy is the energy that takes one electron out of that atom's core shell, with the other electrons relaxed and the nuclei held, as in the main line of an X-ray photoelectron spectrum (XPS). It counts from the Fermi level. For a shift from a gas, the clean face's work function is added. A shift is this line less the other, so that a positive one is a higher binding energy. Its initial-state part is the change in the depth of the shell's Kohn–Sham level without a hole, and its final-state part is the rest, which is negative where the hole is better screened. Satellites, multiplets and vibrations are left out.", "method": "Plane-wave PAW DFT in VASP 6.6.1, in r²SCAN, RPBE and PBEsol, all on that one structure, with a cutoff of 450 eV, real-space projectors, Gaussian smearing of 0.15 eV, a Γ-centred 3×3 mesh, and the Coulomb kernel cut off across the vacuum. The PAW files are Ni, Al_GW, Pt, C and H. Each energy is the difference of two self-consistent total energies, with and without the hole (ΔSCF). The hole is spherical and has no spin, and the rest of the core is frozen. The runs have no spin. The electron goes to the Fermi level. Our own classical correction, for a charge and its mirror image with the calculated dipole, takes out the repulsion of the hole's periodic images. Charges are Bader's, from critic2, and count the hole's own. They're only a rough guide to a shift, since a hole makes its atom's basin swell, and the border between two atoms of one element moves easily. So a species' gain of Bader electrons overstates what the hole draws from the slab, most of all where its atom is bonded to the surface. A bond here is a distance within about 0.4 Å of the sum of two covalent radii.", "scale": "The calculation gives only differences, so each functional is made to match one measured line of each element, which no shift depends on: Pt 4f7/2 at 71.07 eV from the Fermi level in platinum (as given by NIST Technical Note 1289); C 1s at 290.84 eV in CH4 gas (as given by Wang and Chong, 2025); Al 2p3/2 at 72.7 eV from the Fermi level in aluminium (as given by Preobrajenski et al., 2021); Ni 2p3/2 at 852.8 eV from the Fermi level in NiAl (as given by Hsu et al., 1988).", "known_errors": "Our lab check was on faces of metals, clean and with atoms or small molecules. r²SCAN missed 19 measured shifts of the substrate's own top atoms by 0.07 eV on average, or 20% of their mean size (RPBE by 0.06 eV and PBEsol by 0.06 eV), and by 0.1 at most, and had the right sign in 15 of the 15 of 0.2 eV or more. It missed 34 binding energies by 0.20 eV on average, or 0.05% (RPBE by 0.26 eV and PBEsol by 0.27 eV), and by 0.7 at most. In a change of those from one species or surface to another it missed by 0.29 eV, or 23% of the changes' mean size. That met our own marks. It had no case like this one, with such a species on this sort of substrate, so these values' errors may be larger. A transition metal's own line in a compound is less sure: r²SCAN missed 6 measured shifts of Ti, Cr, Fe and Co between gases by 0.45 eV on average, or 18% (HSE06 by 0.30 eV). The scale of Pt and Al is set in a metallic crystal, and carries over to other materials less well. On such scales r²SCAN's binding energies of gases were off from measurements by -0.1 to +0.1 eV for Sn, -1.2 to -0.3 eV for Ti, -1.1 to -0.3 eV for Cr, +0.3 to +0.4 eV for Fe and +0.2 to +0.9 eV for Co (at most 0.3%), and no other element was tested. A distance between such a line and another element's has that error too, and shifts between like compounds should be surer. On the molecules by which we chose the PAW files, r²SCAN's shifts differed on average from those of all-electron PySCF, whose whole core relaxes, by 0.03 eV for Pt (2%; 3 molecules; 0.05 eV in the final-state part alone), 0.05 eV for C (1%; 10 molecules; 0.03 eV in the final-state part alone), 0.15 eV for Al (6%; 6 molecules; 0.09 eV in the final-state part alone) and 0.08 eV for Ni (8%; 3 molecules; 0.23 eV in the final-state part alone). In tests on Al, Cu or Ru, a line moved by 0.02 eV on average and 0.07 at most with the holes twice as far apart, at the same coverage (6 holes, in PBEsol); by 0.01 eV on average and 0.02 at most with a finer k-mesh (6 holes, in PBEsol); by 0.04 eV on average and 0.14 at most with a cutoff of 600 eV and exact projectors (6 holes, in r²SCAN). At the top of a tall species the holes' distance moved one by 0.11 eV. No thicker slab of a metal was tested. No shift of a surface species from a free molecule was checked against measurements, and such a one also has the error of the face's vacuum level. The lines are for this coverage, and include the field of the species in the other cells. In three PBEsol tests outside metals, a quarter of the coverage moved a line by 0.14 to 0.37 eV, or 14 to 27% of the species' change to the vacuum level. A line also depends on its structure: bonds 0.02 Å shorter moved one molecule's Hf 4f by 0.22 eV.", "substrate": {"about": "Its own lines are of a hole in a supercell of 128 atoms of the bulk crystal, at the slab's calculated lattice. The scales' crystals have lattices of their own, so even a pure metal's line can differ a little from the one that sets its scale.", "binding_energy_eV": {"Ni 2p3/2": {"r²SCAN": 852.87, "RPBE": 852.87, "PBEsol": 852.87}, "Al 2p3/2": {"r²SCAN": 72.42, "RPBE": 72.48, "PBEsol": 72.46}}, "clean_face's_work_function_eV": {"r²SCAN": 4.83, "RPBE": 4.62, "PBEsol": 4.81}, "work_function_with_the_species_in_r²SCAN_eV": 4.52}, "lines": [{"line": "Pt 4f7/2", "atom": "Pt1", "which_is": "Pt in Pt(MeCp)Me3 (which has no bond to the surface), bonded to 8 C", "atoms_like_it_with_itself": 1, "bond_lengths_ang": {"C": "2.05 to 2.36"}, "height_over_the_clean_face's_outermost_heavy_atom_ang": 5.2, "doubt": "The hole draws much of an electron from the slab, although its species has no bond to the surface. That state may be weak in a spectrum, whose main line would then lie higher.", "binding_energy_eV": {"r²SCAN": 73.52, "RPBE": 73.32, "PBEsol": 73.18}, "shifts": [{"from": "free Pt(MeCp)Me3's Pt bonded to 8 C", "eV": {"r²SCAN": -0.65, "RPBE": -0.78, "PBEsol": -0.71}, "initial-state_part_in_r²SCAN_eV": 0.7, "final-state_part_in_r²SCAN_eV": -1.35}], "in_r²SCAN": {"bader_charge_without_and_with_the_hole_e": [0.49, 0.45], "species'_gain_of_bader_electrons_with_the_hole": 0.61, "correction_for_the_hole's_images_already_included_eV": -0.13}}, {"line": "C 1s", "atom": "C2", "which_is": "C in Pt(MeCp)Me3 (which has no bond to the surface), bonded to H, 2 C and Pt", "atoms_like_it_with_itself": 4, "bond_lengths_ang": {"H": [1.08], "C": [1.42, 1.44], "Pt": [2.35]}, "height_over_the_clean_face's_outermost_heavy_atom_ang": 3.3, "binding_energy_eV": {"r²SCAN": 284.54, "RPBE": 284.59, "PBEsol": 284.63}, "shifts": [{"from": "free Pt(MeCp)Me3's C bonded to H, 2 C and Pt (the one at 289.97 eV in r²SCAN, 1.43, 1.43 and 2.33 Å from its heavy neighbours)", "eV": {"r²SCAN": -0.6, "RPBE": -0.71, "PBEsol": -0.65}, "initial-state_part_in_r²SCAN_eV": 0.78, "final-state_part_in_r²SCAN_eV": -1.38}], "in_r²SCAN": {"bader_charge_without_and_with_the_hole_e": [-0.13, -1.23], "species'_gain_of_bader_electrons_with_the_hole": 0.36, "range_of_the_like_atoms'_initial-state_shifts_from_this_one_eV": [-0.04, 0.25], "correction_for_the_hole's_images_already_included_eV": -0.18}}, {"line": "C 1s", "atom": "C3", "which_is": "C in Pt(MeCp)Me3 (which has no bond to the surface), bonded to 3 C and Pt", "atoms_like_it_with_itself": 1, "bond_lengths_ang": {"C": [1.42, 1.43, 1.49], "Pt": [2.36]}, "height_over_the_clean_face's_outermost_heavy_atom_ang": 3.4, "doubt": "The hole draws much of an electron from the slab, although its species has no bond to the surface. That state may be weak in a spectrum, whose main line would then lie higher.", "binding_energy_eV": {"r²SCAN": 285.01, "RPBE": 285.02, "PBEsol": 285.12}, "shifts": [{"from": "free Pt(MeCp)Me3's C bonded to 3 C and Pt", "eV": {"r²SCAN": -0.7, "RPBE": -0.81, "PBEsol": -0.75}, "initial-state_part_in_r²SCAN_eV": 0.71, "final-state_part_in_r²SCAN_eV": -1.41}], "in_r²SCAN": {"bader_charge_without_and_with_the_hole_e": [-0.12, -1.21], "species'_gain_of_bader_electrons_with_the_hole": 0.45, "correction_for_the_hole's_images_already_included_eV": -0.13}}, {"line": "C 1s", "atom": "C4", "which_is": "C in Pt(MeCp)Me3 (which has no bond to the surface), bonded to 3 H and Pt", "atoms_like_it_with_itself": 3, "bond_lengths_ang": {"H": [1.09, 1.09, 1.09], "Pt": [2.06]}, "height_over_the_clean_face's_outermost_heavy_atom_ang": 6.5, "doubt": "With a hole in every cell the work function is under 2 eV, so the species probably draws too many electrons. In one such test, putting the holes twice as far apart cut those by 30%, and the line by 0.11 eV. The hole draws much of an electron from the slab, although its species has no bond to the surface. That state may be weak in a spectrum, whose main line would then lie higher.", "binding_energy_eV": {"r²SCAN": 284.06, "RPBE": 284.13, "PBEsol": 284.12}, "shifts": [{"from": "free Pt(MeCp)Me3's C bonded to 3 H and Pt", "eV": {"r²SCAN": -0.39, "RPBE": -0.52, "PBEsol": -0.46}, "initial-state_part_in_r²SCAN_eV": 0.72, "final-state_part_in_r²SCAN_eV": -1.11}], "in_r²SCAN": {"bader_charge_without_and_with_the_hole_e": [-0.09, -1.03], "species'_gain_of_bader_electrons_with_the_hole": 0.56, "correction_for_the_hole's_images_already_included_eV": -0.29}}, {"line": "C 1s", "atom": "C5", "which_is": "C in Pt(MeCp)Me3 (which has no bond to the surface), bonded to 3 H and C", "atoms_like_it_with_itself": 1, "bond_lengths_ang": {"H": [1.09, 1.09, 1.1], "C": [1.49]}, "height_over_the_clean_face's_outermost_heavy_atom_ang": 3.5, "binding_energy_eV": {"r²SCAN": 284.86, "RPBE": 284.9, "PBEsol": 284.82}, "shifts": [{"from": "free Pt(MeCp)Me3's C bonded to 3 H and C", "eV": {"r²SCAN": -1.12, "RPBE": -1.22, "PBEsol": -1.17}, "initial-state_part_in_r²SCAN_eV": 0.46, "final-state_part_in_r²SCAN_eV": -1.58}], "in_r²SCAN": {"bader_charge_without_and_with_the_hole_e": [0.01, -1.16], "species'_gain_of_bader_electrons_with_the_hole": 0.31, "correction_for_the_hole's_images_already_included_eV": -0.15}}], "agreement_of_the_functionals": {"shifts_whose_sign_they_agree_on": 5, "shifts_whose_sign_they_disagree_on": 0, "their_mean_span": "0.12 eV, or 17% of the shifts' mean size"}, "structure": {"about": "In Å, with z along the outward normal. The atoms with lines are numbered, and the rest of the species and the slab's nearest atoms follow.", "cell_ang": [[11.43, 0.0, 0.0], [-5.715, 8.082, 0.0], [0.0, 0.0, 24.0]], "atoms": ["Pt1 0.00 0.00 0.00", "C2 0.23 -1.38 -1.89", "C3 -1.13 -0.95 -1.85", "C4 1.45 -0.70 1.28", "C5 -2.32 -1.82 -1.69", "C -1.14 0.47 -2.00", "C 0.22 0.91 -2.13", "C 1.06 -0.23 -2.07", "H 0.57 -2.40 -1.82", "H -3.07 -1.36 -1.05", "H -2.05 -2.79 -1.27", "H -2.79 -2.00 -2.67", "H -2.01 1.10 -2.02", "H 0.54 1.93 -2.25", "H 2.14 -0.22 -2.12", "C -1.33 -0.64 1.43", "H -2.24 -0.04 1.35", "H -0.92 -0.54 2.44", "H -1.55 -1.69 1.24", "C 0.11 1.74 1.08", "H -0.64 2.43 0.69", "H 1.11 2.18 0.96", "H -0.07 1.58 2.14", "H 2.42 -0.46 0.85", "H 1.37 -0.24 2.26", "H 1.34 -1.78 1.38", "Ni -2.94 -1.93 -5.40", "Al -4.37 -7.99 -5.20", "Ni -5.80 -5.97 -5.40", "Al -1.52 0.09 -5.19", "Al -1.51 -3.95 -5.21", "Ni -0.09 -1.93 -5.40", "Al -4.37 -3.95 -5.22"]}, "run_times": ["the ground state of a slab in VASP, in PBEsol and then RPBE and then r²SCAN (90 atoms): 1,729 s on 16 vCPUs (AMD EPYC).", "a core hole of a slab in VASP, in PBEsol and then RPBE and then r²SCAN, 5 runs (90 atoms): 1,123 to 1,847 s each on 16 vCPUs (AMD EPYC)."]}